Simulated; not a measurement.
{"material": "I4/mmm TiAl₃(112) on Pm-3m NiAl(110)", "family": "joints between two conductors", "design": {"substrate": "NiAl", "film": "TiAl3", "fit": 1}, "method": "One abrupt interface between two stoichiometric slabs in vacuum, at 0 K, with the film strained to the substrate. Indices are on the axes of each space group's standard setting. Each crystal was relaxed beforehand in r²SCAN+rVV10 in VASP. The learned potential PET-MAD ranked its faces and endings, and with D3 chose the arrangement, and but for magnetic metals and some other magnets set the film's thinning and inner displacements and each slab's far face, which DFT holds as they are. r²SCAN+rVV10 in our DFT code (PAW, 480 eV, dipole correction) relaxed up to 6 Å on each side of the interface, and the same atoms of each slab alone, for up to three pairs of endings. The values are those of the pair with the highest work of separation less the cost of its two cuts, which is the potential's less what the bare slabs gain in DFT.", "check_against_measurements": {"summary": "The works were compared with published values for 30 pairs. The 6 pairs of solid elements, whose values rest on estimated surface energies, were 0.27 J/m² off (root mean square), but the 24 of a metal on a carbide, nitride or boride, mostly measured as liquid drops and then raised by 28% (the median by which the solid metals' calculated surface energies exceed their liquids' measured surface tensions), were 1.3 J/m² too high on average, and their differences hardly beat predicting none (1.15 against 1.26 J/m²). The work functions of 41 faces, nearly all of elements, were 0.31 eV off, and 0.11 eV too low on average. Works between other compounds, and the distance, are unchecked. About a fifth of the library was added after this comparison: most of its magnets, ordered alloys and semimetals, every crystal of over 24 atoms, and those with Pr, Nd or a noble gas.", "properties": {"work of separation": {"bar": "missed, with an error in a change of 1.18 J/m², against a bar of 0.45 and 1.44 for predicting no change", "least_change_taken_as_resolved": "1.45 J/m²"}, "contact potential": {"bar": "missed, with an error in a change of 0.41 eV, against a bar of 0.30 and 0.82 for predicting no change", "least_change_taken_as_resolved": "0.45 eV"}}}, "warnings": ["Nothing tests how far the two crystals would react in time, or whether this interface could be grown. Other faces, endings or oxygen contents can give very different values."], "substrate": {"formula": "NiAl", "space_group": "Pm-3m", "lattice_lengths_A": [2.857, 2.857, 2.857], "face": "(110)", "cells_in_the_ending": 1, "outer_planes_before_relaxing": "NiAl, NiAl at 2.0 Å", "on_the_relaxed_bare_face": "each element's outermost atom lies at a depth of 0.0 Å for Al and 0.2 Å for Ni", "bare_work_function_eV": 4.91}, "film": {"formula": "TiAl3", "space_group": "I4/mmm", "lattice_lengths_A": [3.816, 3.816, 8.548], "face": "(112)", "cells_in_the_ending": 1, "outer_planes_before_relaxing": "TiAl₃, TiAl₃ at 2.3 Å", "on_the_relaxed_bare_face": "each element's outermost atom lies at a depth of 0.0 Å for Al and 0.2 Å for Ti", "note": "The lattice lengths are the unstrained crystal's, and the bare levels the strained film's.", "bare_work_function_eV": 4.29}, "fit": "4 cells of TiAl₃(112) on 9 of NiAl(110), with [11-1] along [1-11], in 103.9 Å² and 204 atoms; the film is strained by −2.1% and −2.7% in the plane and +0.5% along its normal", "values": {"work_of_separation_J_per_m2": 2.92, "shortest_distance_across_A": 2.34, "contact_potential_eV": -0.62}, "standard_errors": {}, "definitions": {"work_of_separation_J_per_m2": "The energy to part the interface into two relaxed slabs, with the film still strained.", "shortest_distance_across_A": "The shortest distance between an atom of the substrate and one of the film.", "contact_potential_eV": "The film's work function less the substrate's, on the bare faces that join."}, "search": ["the learned potential PET-MAD, with D3's dispersion, relaxed 32 placings, and has a work of separation of 3.12 J/m² for this one", "NiAl ends, before relaxing and in one cell of its face, in NiAl, NiAl at 2.0 Å", "TiAl₃ ends, before relaxing and in one cell of its face, in TiAl₃, TiAl₃ at 2.3 Å"], "other_endings": [], "bonding": "shortest distance across 2.34 Å (Al–Ni, the film's atom first); contacts within 1.17 times their covalent radii and 0.7 Å of both atoms' shortest: Al–Ni 13.5 per nm² at 2.34–2.74 Å, Ti–Ni 4.8 per nm² at 2.43–3.06 Å, Al–Al 9.6 per nm² at 2.59–2.78 Å, Ti–Al 5.8 per nm² at 2.60–3.11 Å", "structure": {"cell_A": [[2.857, 4.041, 0.0], [-17.143, 12.122, 0.0], [0.0, 0.0, 38.4]], "symbols": "Ni Al Ni Al Ni Al Ni Al Ni Al Ni Al Ni Al Ni Al Ni Al Ni Al Ni Al Ni Al Ni Al Ni Al Ni Al Ni Al Ni Al Ni Al Ni Al Ni Al Ni Al Ni Al Ni Al Ni Al Ni Al Ni Al Ni Al Ni Al Ni Al Ni Al Ni Al Ni Al Ni Al Ni Al Ni Al Ni Al Ni Al Ni Al Ni Al Ni Al Ni Al Ni Al Ni Al Ni Al Ni Al Ni Al Ni Al Ni Al Ni Al Ni Al Ni Al Ni Al Ni Al Ni Al Ti Al Al Al Ti Al Al Al Ti Al Al Al Ti Al Al Al Ti Al Al Al Ti Al Al Al Ti Al Al Al Ti Al Al Al Ti Al Al Al Ti Al Al Al Ti Al Al Al Ti Al Al Al Ti Al Al Al Ti Al Al Al Ti Al Al Al Ti Al Al Al Ti Al Al Al Ti Al Al Al Ti Al Al Al Ti Al Al Al Ti Al Al Al Ti Al Al Al Ti Al Al Al Ti Al Al Al", "substrate_atoms": 108, "positions_from_the_learned_potential_A": [[-14.29, 14.14, 7.39], [-12.86, 12.13, 7.25], [-14.29, 12.12, 9.37], [-12.86, 14.14, 9.31], [-14.29, 14.14, 11.34], [-12.86, 12.12, 11.34], [-14.29, 12.11, 13.37], [-12.88, 14.14, 13.38], [-14.39, 14.09, 15.42], [-12.83, 12.16, 15.4], [-14.23, 12.04, 17.43], [-12.93, 14.18, 17.34], [-11.43, 10.1, 7.39], [-10.0, 8.09, 7.25], [-8.57, 12.12, 9.37], [-10.0, 10.1, 9.31], [-11.43, 10.1, 11.34], [-10.0, 8.08, 11.34], [-11.42, 8.1, 13.35], [-9.98, 10.12, 13.32], [-11.4, 10.13, 15.27], [-9.99, 8.11, 15.36], [-11.38, 8.09, 17.42], [-10.04, 10.19, 17.24], [-14.29, 10.1, 7.39], [-10.0, 12.13, 7.25], [-11.43, 12.12, 9.37], [-12.86, 10.1, 9.31], [-11.43, 14.14, 11.34], [-10.0, 12.12, 11.34], [-11.44, 12.14, 13.37], [-12.87, 10.11, 13.35], [-14.27, 10.14, 15.41], [-9.99, 12.17, 15.38], [-11.33, 12.36, 17.53], [-12.69, 10.21, 17.3], [-8.57, 10.1, 7.39], [-7.14, 8.09, 7.25], [-8.57, 8.08, 9.37], [-7.14, 10.1, 9.31], [-8.57, 10.1, 11.34], [-7.14, 8.08, 11.34], [-8.54, 8.1, 13.37], [-7.11, 10.12, 13.36], [-8.56, 10.14, 15.31], [-7.09, 8.15, 15.41], [-8.67, 8.14, 17.4], [-7.2, 10.09, 17.36], [-5.71, 6.06, 7.39], [-4.29, 4.04, 7.25], [-2.86, 8.08, 9.37], [-4.29, 6.06, 9.31], [-5.71, 6.06, 11.34], [-4.29, 4.04, 11.34], [-5.71, 4.04, 13.35], [-4.28, 6.06, 13.34], [-5.67, 6.07, 15.31], [-4.28, 4.03, 15.38], [-5.69, 4.12, 17.36], [-4.21, 6.09, 17.3], [-8.57, 6.06, 7.39], [-4.29, 8.09, 7.25], [-5.72, 8.08, 9.37], [-7.14, 6.06, 9.31], [-5.71, 10.1, 11.34], [-4.29, 8.08, 11.34], [-5.71, 8.09, 13.37], [-7.14, 6.07, 13.36], [-8.52, 6.12, 15.47], [-4.27, 8.12, 15.38], [-5.5, 8.29, 17.52], [-6.96, 6.29, 17.36], [-2.86, 6.06, 7.39], [-1.43, 4.04, 7.25], [-2.86, 4.04, 9.37], [-1.43, 6.06, 9.31], [-2.86, 6.06, 11.34], [-1.43, 4.04, 11.34], [-2.87, 4.03, 13.34], [-1.44, 6.05, 13.33], [-2.85, 6.05, 15.33], [-1.49, 4.0, 15.32], [-2.85, 3.97, 17.45], [-1.43, 5.98, 17.35], [0.0, 2.02, 7.39], [-15.72, 12.13, 7.25], [2.86, 4.04, 9.37], [1.43, 2.02, 9.31], [0.0, 2.02, 11.34], [-15.72, 12.12, 11.34], [2.85, 4.04, 13.37], [-15.72, 14.13, 13.34], [-0.03, 1.99, 15.29], [-15.76, 12.06, 15.38], [2.4, 3.73, 17.79], [1.16, 1.67, 17.38], [-2.86, 2.02, 7.39], [1.43, 4.04, 7.25], [-0.0, 4.04, 9.37], [-1.43, 2.02, 9.31], [0.0, 6.06, 11.34], [1.43, 4.04, 11.34], [-0.01, 4.02, 13.34], [-1.45, 2.0, 13.33], [-0.02, 6.0, 15.32], [1.44, 4.0, 15.37], [-0.08, 3.88, 17.19], [-1.55, 1.93, 17.34], [0.26, 0.64, 31.02], [-1.97, 2.03, 31.15], [0.6, 3.35, 31.1], [-14.44, 14.0, 31.1], [-1.09, 3.28, 28.81], [1.08, 1.8, 28.76], [-13.58, 15.16, 28.8], [1.41, 4.56, 28.8], [1.88, 2.93, 26.5], [-0.27, 4.45, 26.5], [-0.62, 1.67, 26.5], [-15.63, 12.28, 26.5], [0.55, 5.6, 24.21], [2.69, 4.09, 24.21], [-14.81, 13.43, 24.21], [0.19, 2.82, 24.21], [0.68, 1.22, 21.93], [-1.47, 2.76, 21.94], [1.01, 4.02, 21.97], [-13.95, 14.61, 21.95], [-0.67, 3.88, 19.56], [1.61, 2.57, 19.82], [-15.94, 11.81, 19.57], [-0.95, 1.15, 19.76], [-12.6, 9.73, 31.02], [-14.83, 11.12, 31.15], [-12.25, 12.45, 31.1], [-10.16, 10.97, 31.1], [-13.94, 12.38, 28.81], [-11.78, 10.89, 28.76], [-9.29, 12.13, 28.8], [-11.44, 13.65, 28.8], [-10.98, 12.02, 26.5], [-13.13, 13.54, 26.5], [-13.48, 10.76, 26.5], [-11.34, 9.25, 26.5], [-12.31, 14.69, 24.21], [-10.17, 13.18, 24.21], [-10.52, 10.4, 24.21], [-12.67, 11.91, 24.21], [-12.22, 10.29, 21.91], [-14.34, 11.81, 21.94], [-11.84, 13.06, 21.94], [-9.71, 11.55, 21.93], [-13.54, 12.97, 19.7], [-11.37, 11.45, 19.69], [-11.76, 8.71, 19.69], [-13.99, 10.19, 19.62], [-8.31, 6.7, 31.02], [-10.55, 8.09, 31.15], [-7.97, 9.42, 31.1], [-5.87, 7.93, 31.1], [-9.66, 9.35, 28.81], [-7.5, 7.86, 28.76], [-5.01, 9.1, 28.8], [-7.16, 10.62, 28.8], [-6.69, 8.99, 26.5], [-8.84, 10.51, 26.5], [-9.19, 7.73, 26.5], [-7.05, 6.22, 26.5], [-8.02, 11.66, 24.21], [-5.88, 10.15, 24.21], [-6.23, 7.36, 24.21], [-8.38, 8.88, 24.21], [-7.93, 7.25, 21.88], [-10.07, 8.77, 21.94], [-7.55, 10.02, 21.89], [-5.46, 8.48, 21.95], [-9.21, 9.93, 19.69], [-7.15, 8.32, 19.43], [-7.52, 5.5, 19.74], [-9.63, 7.24, 19.64], [-4.03, 3.67, 31.02], [-6.26, 5.06, 31.15], [-3.68, 6.39, 31.1], [-1.59, 4.9, 31.1], [-5.37, 6.32, 28.81], [-3.21, 4.83, 28.76], [-0.72, 6.07, 28.8], [-2.87, 7.59, 28.8], [-2.41, 5.96, 26.5], [-4.55, 7.48, 26.5], [-4.91, 4.7, 26.5], [-2.77, 3.19, 26.5], [-3.74, 8.63, 24.21], [-1.6, 7.12, 24.21], [-1.95, 4.33, 24.21], [-4.1, 5.85, 24.21], [-3.64, 4.22, 21.91], [-5.81, 5.7, 21.97], [-3.3, 6.98, 21.94], [-1.14, 5.51, 21.9], [-5.06, 6.81, 19.71], [-2.85, 5.38, 19.59], [-3.1, 2.64, 19.66], [-5.32, 4.08, 19.72]], "relaxed_positions_A": [[-14.29, 14.14, 7.39], [-12.86, 12.13, 7.25], [-14.29, 12.12, 9.37], [-12.86, 14.14, 9.31], [-14.29, 14.14, 11.34], [-12.86, 12.12, 11.34], [-14.29, 12.12, 13.39], [-12.87, 14.14, 13.4], [-14.39, 14.08, 15.48], [-12.81, 12.17, 15.42], [-14.2, 12.06, 17.49], [-12.9, 14.2, 17.39], [-11.43, 10.1, 7.39], [-10.0, 8.09, 7.25], [-8.57, 12.12, 9.37], [-10.0, 10.1, 9.31], [-11.43, 10.1, 11.34], [-10.0, 8.08, 11.34], [-11.42, 8.09, 13.35], [-9.98, 10.12, 13.33], [-11.39, 10.12, 15.29], [-9.99, 8.1, 15.37], [-11.35, 8.09, 17.47], [-10.02, 10.2, 17.26], [-14.29, 10.1, 7.39], [-10.0, 12.13, 7.25], [-11.43, 12.12, 9.37], [-12.86, 10.1, 9.31], [-11.43, 14.14, 11.34], [-10.0, 12.12, 11.34], [-11.43, 12.15, 13.38], [-12.87, 10.12, 13.36], [-14.25, 10.15, 15.45], [-9.99, 12.18, 15.41], [-11.26, 12.41, 17.62], [-12.65, 10.25, 17.34], [-8.57, 10.1, 7.39], [-7.14, 8.09, 7.25], [-8.57, 8.08, 9.37], [-7.14, 10.1, 9.31], [-8.57, 10.1, 11.34], [-7.14, 8.08, 11.34], [-8.54, 8.08, 13.37], [-7.11, 10.11, 13.37], [-8.56, 10.14, 15.34], [-7.1, 8.13, 15.42], [-8.67, 8.12, 17.43], [-7.19, 10.07, 17.38], [-5.71, 6.06, 7.39], [-4.29, 4.04, 7.25], [-2.86, 8.08, 9.37], [-4.29, 6.06, 9.31], [-5.71, 6.06, 11.34], [-4.29, 4.04, 11.34], [-5.72, 4.02, 13.36], [-4.29, 6.05, 13.35], [-5.7, 6.03, 15.32], [-4.29, 4.01, 15.4], [-5.72, 4.13, 17.4], [-4.23, 6.07, 17.32], [-8.57, 6.06, 7.39], [-4.29, 8.09, 7.25], [-5.72, 8.08, 9.37], [-7.14, 6.06, 9.31], [-5.71, 10.1, 11.34], [-4.29, 8.08, 11.34], [-5.71, 8.07, 13.38], [-7.15, 6.06, 13.37], [-8.53, 6.11, 15.48], [-4.29, 8.09, 15.4], [-5.52, 8.28, 17.57], [-6.98, 6.28, 17.38], [-2.86, 6.06, 7.39], [-1.43, 4.04, 7.25], [-2.86, 4.04, 9.37], [-1.43, 6.06, 9.31], [-2.86, 6.06, 11.34], [-1.43, 4.04, 11.34], [-2.88, 4.01, 13.35], [-1.44, 6.04, 13.35], [-2.86, 6.04, 15.35], [-1.5, 3.99, 15.35], [-2.88, 3.96, 17.48], [-1.45, 5.98, 17.38], [0.0, 2.02, 7.39], [-15.72, 12.13, 7.25], [2.86, 4.04, 9.37], [1.43, 2.02, 9.31], [0.0, 2.02, 11.34], [-15.72, 12.12, 11.34], [2.85, 4.05, 13.37], [-15.71, 14.13, 13.36], [-0.02, 2.01, 15.31], [-15.76, 12.05, 15.41], [2.39, 3.72, 17.8], [1.15, 1.65, 17.43], [-2.86, 2.02, 7.39], [1.43, 4.04, 7.25], [-0.0, 4.04, 9.37], [-1.43, 2.02, 9.31], [0.0, 6.06, 11.34], [1.43, 4.04, 11.34], [-0.0, 4.02, 13.37], [-1.45, 2.01, 13.34], [-0.03, 5.99, 15.35], [1.46, 4.0, 15.4], [-0.09, 3.88, 17.22], [-1.55, 1.92, 17.38], [0.26, 0.64, 31.1], [-1.97, 2.04, 31.23], [0.61, 3.36, 31.18], [-14.44, 14.0, 31.18], [-1.08, 3.29, 28.89], [1.08, 1.8, 28.84], [-13.57, 15.17, 28.88], [1.42, 4.56, 28.88], [1.88, 2.94, 26.58], [-0.26, 4.45, 26.58], [-0.61, 1.67, 26.58], [-15.62, 12.28, 26.59], [0.56, 5.6, 24.29], [2.7, 4.09, 24.29], [-14.8, 13.43, 24.29], [0.2, 2.83, 24.29], [0.68, 1.22, 21.99], [-1.46, 2.76, 22.0], [1.02, 4.01, 22.02], [-13.96, 14.61, 22.02], [-0.66, 3.88, 19.59], [1.62, 2.56, 19.85], [-15.94, 11.82, 19.59], [-0.94, 1.15, 19.8], [-12.59, 9.74, 31.1], [-14.82, 11.13, 31.23], [-12.25, 12.45, 31.18], [-10.15, 10.97, 31.18], [-13.94, 12.38, 28.89], [-11.77, 10.9, 28.84], [-9.29, 12.14, 28.88], [-11.44, 13.65, 28.88], [-10.97, 12.03, 26.58], [-13.12, 13.55, 26.58], [-13.47, 10.76, 26.58], [-11.33, 9.25, 26.59], [-12.3, 14.7, 24.29], [-10.16, 13.18, 24.29], [-10.51, 10.4, 24.29], [-12.66, 11.92, 24.29], [-12.22, 10.28, 21.97], [-14.34, 11.81, 22.0], [-11.84, 13.05, 22.0], [-9.7, 11.54, 21.99], [-13.53, 12.96, 19.74], [-11.39, 11.42, 19.73], [-11.78, 8.69, 19.73], [-13.98, 10.19, 19.66], [-8.31, 6.71, 31.1], [-10.54, 8.1, 31.23], [-7.96, 9.42, 31.18], [-5.86, 7.94, 31.18], [-9.65, 9.35, 28.89], [-7.49, 7.86, 28.84], [-5.0, 9.1, 28.88], [-7.15, 10.62, 28.88], [-6.69, 9.0, 26.58], [-8.83, 10.52, 26.58], [-9.18, 7.73, 26.58], [-7.05, 6.22, 26.59], [-8.02, 11.66, 24.29], [-5.87, 10.15, 24.29], [-6.23, 7.37, 24.29], [-8.38, 8.89, 24.29], [-7.92, 7.24, 21.93], [-10.06, 8.77, 21.99], [-7.55, 10.01, 21.94], [-5.45, 8.48, 22.02], [-9.22, 9.9, 19.72], [-7.16, 8.32, 19.47], [-7.52, 5.48, 19.78], [-9.64, 7.23, 19.66], [-4.02, 3.68, 31.1], [-6.25, 5.07, 31.23], [-3.68, 6.39, 31.18], [-1.58, 4.91, 31.18], [-5.36, 6.32, 28.89], [-3.2, 4.83, 28.84], [-0.72, 6.07, 28.88], [-2.86, 7.59, 28.88], [-2.4, 5.97, 26.58], [-4.55, 7.49, 26.58], [-4.9, 4.7, 26.58], [-2.76, 3.19, 26.59], [-3.73, 8.63, 24.29], [-1.59, 7.12, 24.29], [-1.94, 4.34, 24.29], [-4.09, 5.86, 24.29], [-3.63, 4.22, 21.96], [-5.79, 5.7, 22.03], [-3.29, 6.98, 22.0], [-1.14, 5.51, 21.97], [-5.04, 6.81, 19.75], [-2.84, 5.37, 19.63], [-3.09, 2.63, 19.7], [-5.3, 4.08, 19.74]], "largest_force_eV_per_A": 0.013}, "run_times": ["structure search with the learned potential PET-MAD and D3 (204 atoms): 242 s on 16 vCPUs (AMD EPYC).", "r²SCAN+rVV10 relaxation of a slab in our DFT code, 3 runs (96 to 204 atoms): 152 to 501 s each on 16 vCPUs (AMD EPYC, Intel Xeon).", "r²SCAN+rVV10 single point of a slab in our DFT code, 3 runs (96 to 204 atoms): 64 to 401 s each on 16 vCPUs (AMD EPYC)."]}